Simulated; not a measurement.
{"material": "β-Al₀.₂₅In₀.₅Ga₁.₂₅O₃/β-Ga₂O₃ on β-Al₀.₅In₀.₂₅Ga₁.₂₅O₃(−201)", "family": "junctions of β-Ga₂O₃'s alloys", "design": {"substrate": "beta-Al0.5In0.25Ga1.25O3", "face": "-201", "first": "beta-Al0.25In0.5Ga1.25O3", "second": "beta-Ga2O3"}, "junction": "β-Al₀.₂₅In₀.₅Ga₁.₂₅O₃/β-Ga₂O₃ on β-Al₀.₅In₀.₂₅Ga₁.₂₅O₃(−201)", "structure": "β-gallia", "substrate": "β-Al₀.₅In₀.₂₅Ga₁.₂₅O₃", "face": "(−201)", "method": {"program": "dft", "version": "0.2.0 for most permittivities and relaxations of superlattices", "settings": "PAW at 520 eV. Each layer is relaxed in r²SCAN as a strained bulk crystal. Its band edges are those of a dielectric-dependent hybrid, which is PBE0 with its share of exact exchange set once to the inverse of the layer's electronic permittivity in r²SCAN. r²SCAN adds the shifts from a finer k-mesh and from spin–orbit coupling. The potentials at the atoms of an r²SCAN superlattice line up the two layers, whose middles are held while the interfaces relax, and the barriers are the mean of its two interfaces'."}, "check_against_measurements": {"summary": "The barrier for electrons was compared with 10 measured junctions of β-(Al,Ga)₂O₃ on β-Ga₂O₃ (Bhuiyan et al., 2020, 2021 and 2023; Wakabayashi et al., 2018), each a valence offset from photoemission plus measured gaps, with up to 52% Al, which was rounded to eighths. Its mean error was 0.07 eV in a value and 0.12 eV in a change between two junctions, but nine of the ten come from one laboratory and are uncertain by 0.15 to 0.2 eV, and four are on (100), which isn't offered here since its calculated value depends by up to 0.2 eV on where the alloy's cell is cut. The barrier for holes, on which the type of alignment rests, failed its check, and the face's effect, alloys with In or more Al, other substrates and the gaps are unchecked.", "properties": {"barrier for electrons": {"bar": "met", "least_change_taken_as_resolved": "0.2 eV"}}, "failed": {"barrier for holes": "an error in a change of 0.133 eV, against a bar of 0.06 and 0.125 for predicting no change"}}, "warnings": "An alloy is one small ordered cell, the interfaces are undoped, and the atoms don't vibrate. Whether a layer could be grown, or would relax its strain, separate or take another structure, is untested.", "definitions": "The barrier for electrons is the second layer's conduction edge less the first's, and that for holes is the first's valence edge less the second's. Of the four methods, the last is the result, and the only one that the check against measurements speaks of. The substrate only sets the lattice in the plane. Strain is positive under tension, against a lattice that in an alloy is interpolated linearly between calculated ones.", "barriers_from_the_first_layer_into_the_second_eV": {"r²SCAN": {"electrons": -0.036, "holes": 0.343}, "HSE06": {"electrons": 0.008, "holes": 0.353}, "dielectric-dependent hybrid": {"electrons": -0.004, "holes": 0.328}, "that hybrid with spin–orbit coupling": {"electrons": -0.004, "holes": 0.328}}, "calculated_alignment": "between straddling and staggered, as one barrier is under 0.1 eV", "layers": [{"material": "β-Al₀.₂₅In₀.₅Ga₁.₂₅O₃", "is_an_ordered_model_of_an_alloy": true, "strains_along_the_cell_vectors_in_the_plane_percent": [-2.17, -2.02], "principal_strains_in_the_plane_percent": [-2.17, -2.02], "strain_along_the_growth_percent": 2.1, "mean_bonds_A": {"In–O": 2.133, "Al–O": 1.959, "Ga–O": 2.011, "Ga–O in tetrahedra": 1.842}, "electronic_permittivity_r2scan": 3.73, "share_of_exact_exchange": 0.268, "orbitals_of_the_edges_r2scan": {"valence": {"O 2p": 0.974, "Ga 4p": 0.008}, "conduction": {"O 2s": 0.29, "O 2p": 0.058, "In 5s": 0.21, "In 5p": 0.009, "Al 3s": 0.039, "Ga 4s": 0.379, "Ga 4p": 0.013}}, "gap_eV": {"r²SCAN": 2.657, "HSE06": 3.751, "dielectric-dependent hybrid": 4.652, "that hybrid with spin–orbit coupling": 4.653}, "structure_before_relaxing_A": {"symbols": ["O", "O", "O", "O", "O", "O", "O", "O", "O", "O", "O", "O", "In", "Al", "In", "Ga", "Ga", "Ga", "Ga", "Ga"], "cell": [[14.857613, 0.0, 0.0], [0.0, 3.054, 0.0], [3.528105, 0.0, 4.810199]], "positions": [[3.335966, 0.0, 1.043813], [10.764772, 1.527, 1.043813], [13.18229, 0.0, 1.058244], [5.753483, 1.527, 1.058244], [8.304324, 0.0, 1.274703], [15.73313, 1.527, 1.274703], [10.081394, 0.0, 3.535496], [2.652588, 1.527, 3.535496], [5.203428, 0.0, 3.751955], [12.632235, 1.527, 3.751955], [15.049752, 0.0, 3.766386], [7.620946, 1.527, 3.766386], [5.072757, 0.0, 0.028861], [12.501563, 1.527, 0.028861], [13.312961, 0.0, 4.781338], [5.884155, 1.527, 4.781338], [14.878748, 0.0, 1.851927], [7.449942, 1.527, 1.851927], [3.50697, 0.0, 2.958272], [10.935776, 1.527, 2.958272]]}, "structure_after_relaxing_A": {"symbols": ["O", "O", "O", "O", "O", "O", "O", "O", "O", "O", "O", "O", "In", "Al", "In", "Ga", "Ga", "Ga", "Ga", "Ga"], "cell": [[14.857613, 0.0, 0.0], [0.0, 3.054, 0.0], [3.455443, 0.0, 4.849244]], "positions": [[3.166196, 0.0, 1.118184], [10.954219, 1.527, 1.013762], [13.235204, 0.0, 0.925955], [5.721598, 1.527, 1.259253], [8.214239, 0.0, 1.372517], [15.644198, 1.527, 1.324548], [10.143, 0.0, 3.463166], [2.595434, 1.527, 3.589743], [5.038956, 0.0, 3.864021], [12.644083, 1.527, 3.558706], [15.166624, 0.0, 3.763367], [7.421802, 1.527, 3.811129], [5.059746, 0.0, 0.021189], [12.623538, 1.527, -0.03885], [13.275049, 0.0, 4.827774], [5.656777, 1.527, 4.897412], [14.809489, 0.0, 1.905091], [7.370868, 1.527, 1.974781], [3.408703, 0.0, 2.983235], [10.98084, 1.527, 2.857459]]}}, {"material": "β-Ga₂O₃", "is_an_ordered_model_of_an_alloy": false, "strains_along_the_cell_vectors_in_the_plane_percent": [0.82, 0.49], "principal_strains_in_the_plane_percent": [0.49, 0.82], "strain_along_the_growth_percent": -0.53, "mean_bonds_A": {"Ga–O": 2.004, "Ga–O in tetrahedra": 1.847}, "electronic_permittivity_r2scan": 3.79, "share_of_exact_exchange": 0.264, "orbitals_of_the_edges_r2scan": {"valence": {"O 2p": 0.985, "Ga 4p": 0.006, "Ga 3d": 0.007}, "conduction": {"O 2s": 0.317, "O 2p": 0.009, "Ga 4s": 0.664, "Ga 4p": 0.01}}, "gap_eV": {"r²SCAN": 2.964, "HSE06": 4.111, "dielectric-dependent hybrid": 4.976, "that hybrid with spin–orbit coupling": 4.977}, "structure_before_relaxing_A": {"symbols": ["O", "O", "O", "O", "O", "O", "O", "O", "O", "O", "O", "O", "Ga", "Ga", "Ga", "Ga", "Ga", "Ga", "Ga", "Ga"], "cell": [[14.857613, 0.0, 0.0], [0.0, 3.054, 0.0], [3.41319, 0.0, 4.672321]], "positions": [[3.311029, 0.0, 1.013894], [10.739836, 1.527, 1.013894], [13.157009, 0.0, 1.027911], [5.728202, 1.527, 1.027911], [8.273871, 0.0, 1.238165], [15.702678, 1.527, 1.238165], [9.996932, 0.0, 3.434156], [2.568125, 1.527, 3.434156], [5.113794, 0.0, 3.64441], [12.542601, 1.527, 3.64441], [14.959774, 0.0, 3.658427], [7.530967, 1.527, 3.658427], [5.072068, 0.0, 0.028034], [12.500874, 1.527, 0.028034], [13.198736, 0.0, 4.644287], [5.769929, 1.527, 4.644287], [14.834506, 0.0, 1.798843], [7.405699, 1.527, 1.798843], [3.436297, 0.0, 2.873477], [10.865104, 1.527, 2.873477]]}, "structure_after_relaxing_A": {"symbols": ["O", "O", "O", "O", "O", "O", "O", "O", "O", "O", "O", "O", "Ga", "Ga", "Ga", "Ga", "Ga", "Ga", "Ga", "Ga"], "cell": [[14.857613, 0.0, 0.0], [0.0, 3.054, 0.0], [3.444354, 0.0, 4.665812]], "positions": [[3.327746, -0.0, 1.014028], [10.756552, 1.527, 1.014028], [13.180867, -0.0, 1.016383], [5.752061, 1.527, 1.016383], [8.283764, -0.0, 1.227409], [15.71257, 1.527, 1.227409], [10.018203, -0.0, 3.438403], [2.589397, 1.527, 3.438403], [5.1211, -0.0, 3.649429], [12.549907, 1.527, 3.649429], [14.974221, -0.0, 3.651785], [7.545415, 1.527, 3.651785], [5.076537, -0.0, 0.015058], [12.505344, 1.527, 0.015058], [13.22543, -0.0, 4.650754], [5.796623, 1.527, 4.650754], [14.848439, -0.0, 1.786872], [7.419633, 1.527, 1.786872], [3.453528, -0.0, 2.87894], [10.882334, 1.527, 2.87894]]}}], "superlattice": {"thicknesses_A": {"β-Al₀.₂₅In₀.₅Ga₁.₂₅O₃": 14.5, "β-Ga₂O₃": 14.0}, "atoms_held": [1, 4, 7, 10, 13, 16, 19, 22, 25, 28, 31, 34, 37, 40, 43, 46, 49, 52, 55, 58, 61, 64, 67, 70, 73, 76, 79, 82, 85, 88, 91, 94, 97, 100, 103, 106, 109, 112, 115, 118], "structure_before_relaxing_A": {"symbols": ["O", "O", "O", "O", "O", "O", "O", "O", "O", "O", "O", "O", "O", "O", "O", "O", "O", "O", "O", "O", "O", "O", "O", "O", "O", "O", "O", "O", "O", "O", "O", "O", "O", "O", "O", "O", "In", "In", "In", "Al", "Al", "Al", "In", "In", "In", "Ga", "Ga", "Ga", "Ga", "Ga", "Ga", "Ga", "Ga", "Ga", "Ga", "Ga", "Ga", "Ga", "Ga", "Ga", "O", "O", "O", "O", "O", "O", "O", "O", "O", "O", "O", "O", "O", "O", "O", "O", "O", "O", "O", "O", "O", "O", "O", "O", "O", "O", "O", "O", "O", "O", "O", "O", "O", "O", "O", "O", "Ga", "Ga", "Ga", "Ga", "Ga", "Ga", "Ga", "Ga", "Ga", "Ga", "Ga", "Ga", "Ga", "Ga", "Ga", "Ga", "Ga", "Ga", "Ga", "Ga", "Ga", "Ga", "Ga", "Ga"], "cell": [[14.857613, 0.0, 0.0], [0.0, 3.054, 0.0], [5.841778, 0.0, 28.545168]], "positions": [[3.166196, 0.0, 1.118184], [6.621639, 0.0, 5.967428], [10.077082, 0.0, 10.816672], [10.954219, 1.527, 1.013762], [14.409662, 1.527, 5.863006], [3.007492, 1.527, 10.71225], [13.235204, 0.0, 0.925955], [1.833034, 0.0, 5.775199], [5.288477, 0.0, 10.624443], [5.721598, 1.527, 1.259253], [9.177041, 1.527, 6.108497], [12.632484, 1.527, 10.957741], [8.214239, 0.0, 1.372517], [11.669682, 0.0, 6.221761], [15.125125, 0.0, 11.071005], [0.786585, 1.527, 1.324548], [4.242028, 1.527, 6.173792], [7.697471, 1.527, 11.023036], [10.143, 0.0, 3.463166], [13.598443, 0.0, 8.31241], [17.053886, 0.0, 13.161654], [2.595434, 1.527, 3.589743], [6.050877, 1.527, 8.438987], [9.50632, 1.527, 13.288231], [5.038956, 0.0, 3.864021], [8.494399, 0.0, 8.713265], [11.949842, 0.0, 13.562509], [12.644083, 1.527, 3.558706], [16.099526, 1.527, 8.40795], [4.697356, 1.527, 13.257194], [15.166624, 0.0, 3.763367], [3.764454, 0.0, 8.612611], [7.219897, 0.0, 13.461855], [7.421802, 1.527, 3.811129], [10.877245, 1.527, 8.660373], [14.332688, 1.527, 13.509617], [5.059746, 0.0, 0.021189], [8.515189, 0.0, 4.870433], [11.970632, 0.0, 9.719677], [18.465316, 1.527, 28.506318], [1.221368, 1.527, 4.810394], [4.676811, 1.527, 9.659638], [13.275049, 0.0, 4.827774], [16.730492, 0.0, 9.677018], [5.328322, 0.0, 14.526262], [5.656777, 1.527, 4.897412], [9.11222, 1.527, 9.746656], [12.567663, 1.527, 14.5959], [14.809489, 0.0, 1.905091], [3.407319, 0.0, 6.754335], [6.862762, 0.0, 11.603579], [7.370868, 1.527, 1.974781], [10.826311, 1.527, 6.824025], [14.281754, 1.527, 11.673269], [3.408703, 0.0, 2.983235], [6.864146, 0.0, 7.832479], [10.319589, 0.0, 12.681723], [10.98084, 1.527, 2.857459], [14.436283, 1.527, 7.706703], [3.034113, 1.527, 12.555947], [13.694075, 0.0, 15.56176], [17.138429, 0.0, 20.227572], [5.72517, 0.0, 24.893384], [6.265268, 1.527, 15.56176], [9.709622, 1.527, 20.227572], [13.153976, 1.527, 24.893384], [8.689583, 0.0, 15.564115], [12.133937, 0.0, 20.229927], [15.578291, 0.0, 24.895739], [16.11839, 1.527, 15.564115], [4.705131, 1.527, 20.229927], [8.149485, 1.527, 24.895739], [3.79248, 0.0, 15.775141], [7.236834, 0.0, 20.440953], [10.681188, 0.0, 25.106765], [11.221286, 1.527, 15.775141], [14.66564, 1.527, 20.440953], [18.109994, 1.527, 25.106765], [5.526919, 0.0, 17.986135], [8.971273, 0.0, 22.651947], [12.415627, 0.0, 27.317759], [12.955726, 1.527, 17.986135], [16.40008, 1.527, 22.651947], [19.844434, 1.527, 27.317759], [15.487429, 0.0, 18.197161], [18.931783, 0.0, 22.862973], [7.518524, 0.0, 27.528785], [8.058623, 1.527, 18.197161], [11.502977, 1.527, 22.862973], [14.947331, 1.527, 27.528785], [10.482937, 0.0, 18.199517], [13.927291, 0.0, 22.865329], [17.371645, 0.0, 27.531141], [17.911744, 1.527, 18.199517], [6.498485, 1.527, 22.865329], [9.942839, 1.527, 27.531141], [15.442866, 0.0, 14.56279], [4.029607, 0.0, 19.228602], [7.473961, 0.0, 23.894414], [8.01406, 1.527, 14.56279], [11.458414, 1.527, 19.228602], [14.902768, 1.527, 23.894414], [8.734146, 0.0, 19.198486], [12.1785, 0.0, 23.864298], [15.622854, 0.0, 28.53011], [16.162952, 1.527, 19.198486], [19.607306, 1.527, 23.864298], [8.194047, 1.527, 28.53011], [10.357155, 0.0, 16.334604], [13.801509, 0.0, 21.000416], [17.245863, 0.0, 25.666228], [17.785962, 1.527, 16.334604], [6.372703, 1.527, 21.000416], [9.817057, 1.527, 25.666228], [13.819857, 0.0, 17.426672], [17.264211, 0.0, 22.092484], [5.850952, 0.0, 26.758296], [6.39105, 1.527, 17.426672], [9.835404, 1.527, 22.092484], [13.279758, 1.527, 26.758296]]}, "structure_after_relaxing_A": {"symbols": ["O", "O", "O", "O", "O", "O", "O", "O", "O", "O", "O", "O", "O", "O", "O", "O", "O", "O", "O", "O", "O", "O", "O", "O", "O", "O", "O", "O", "O", "O", "O", "O", "O", "O", "O", "O", "In", "In", "In", "Al", "Al", "Al", "In", "In", "In", "Ga", "Ga", "Ga", "Ga", "Ga", "Ga", "Ga", "Ga", "Ga", "Ga", "Ga", "Ga", "Ga", "Ga", "Ga", "O", "O", "O", "O", "O", "O", "O", "O", "O", "O", "O", "O", "O", "O", "O", "O", "O", "O", "O", "O", "O", "O", "O", "O", "O", "O", "O", "O", "O", "O", "O", "O", "O", "O", "O", "O", "Ga", "Ga", "Ga", "Ga", "Ga", "Ga", "Ga", "Ga", "Ga", "Ga", "Ga", "Ga", "Ga", "Ga", "Ga", "Ga", "Ga", "Ga", "Ga", "Ga", "Ga", "Ga", "Ga", "Ga"], "cell": [[14.857613, 0.0, 0.0], [0.0, 3.054, 0.0], [5.841778, 0.0, 28.545168]], "positions": [[3.195374, 0.0, 1.145449], [6.621639, 0.0, 5.967428], [10.080071, 0.0, 10.794708], [10.864302, 1.527, 0.998741], [14.409662, 1.527, 5.863006], [2.977773, 1.527, 10.748783], [13.195439, -0.0, 0.981877], [1.833034, 0.0, 5.775199], [5.276431, -0.0, 10.607146], [5.833376, 1.527, 1.255806], [9.177041, 1.527, 6.108497], [12.627081, 1.527, 10.972267], [8.400249, 0.0, 1.325396], [11.669682, 0.0, 6.221761], [15.096679, -0.0, 11.029597], [0.778895, 1.527, 1.322682], [4.242028, 1.527, 6.173792], [7.70032, 1.527, 11.021495], [10.16984, 0.0, 3.501273], [13.598443, 0.0, 8.31241], [16.881403, -0.0, 13.198128], [2.591626, 1.527, 3.591206], [6.050877, 1.527, 8.438987], [9.568375, 1.527, 13.249363], [5.042096, -0.0, 3.877197], [8.494399, 0.0, 8.713265], [12.025779, 0.0, 13.491897], [12.643354, 1.527, 3.543184], [16.099526, 1.527, 8.40795], [4.579783, 1.527, 13.26849], [15.168782, -0.0, 3.76819], [3.764454, 0.0, 8.612611], [7.150195, -0.0, 13.420739], [7.454757, 1.527, 3.767039], [10.877245, 1.527, 8.660373], [14.446972, 1.527, 13.514416], [5.088145, 0.0, 0.055849], [8.515189, 0.0, 4.870433], [11.982773, 0.0, 9.713394], [18.395577, 1.527, 28.587147], [1.221368, 1.527, 4.810394], [4.661847, 1.527, 9.658371], [13.264656, -0.0, 4.821237], [16.730492, 0.0, 9.677018], [5.271469, -0.0, 14.510698], [5.670046, 1.527, 4.889771], [9.11222, 1.527, 9.746656], [12.675305, 1.527, 14.500675], [14.802857, -0.0, 1.919231], [3.407319, 0.0, 6.754335], [6.847408, 0.0, 11.559699], [7.521467, 1.527, 1.907367], [10.826311, 1.527, 6.824025], [14.292825, 1.527, 11.674409], [3.415552, -0.0, 3.012292], [6.864146, 0.0, 7.832479], [10.378774, 0.0, 12.638457], [10.965363, 1.527, 2.849079], [14.436283, 1.527, 7.706703], [2.89336, 1.527, 12.610938], [13.662693, -0.0, 15.534735], [17.138429, 0.0, 20.227572], [5.717519, -0.0, 24.911902], [6.377048, 1.527, 15.589822], [9.709622, 1.527, 20.227572], [13.17303, 1.527, 24.868621], [8.733967, 0.0, 15.50137], [12.133937, 0.0, 20.229927], [15.581843, -0.0, 24.919129], [16.043397, 1.527, 15.523876], [4.705131, 1.527, 20.229927], [8.141322, 1.527, 24.885607], [3.624526, -0.0, 15.820448], [7.236834, 0.0, 20.440953], [10.6922, -0.0, 25.136606], [11.230863, 1.527, 15.782304], [14.66564, 1.527, 20.440953], [18.100514, 1.527, 25.10138], [5.517024, 0.0, 17.965413], [8.971273, 0.0, 22.651947], [12.588661, 0.0, 27.281586], [12.966631, 1.527, 17.990168], [16.40008, 1.527, 22.651947], [19.784044, 1.527, 27.346854], [15.492803, 0.0, 18.175738], [18.931783, 0.0, 22.862973], [7.437047, -0.0, 27.605334], [8.072138, 1.527, 18.209644], [11.502977, 1.527, 22.862973], [15.0533, 1.527, 27.551932], [10.485782, 0.0, 18.196667], [13.927291, 0.0, 22.865329], [17.455735, 0.0, 27.566943], [17.896115, 1.527, 18.22935], [6.498485, 1.527, 22.865329], [9.813352, 1.527, 27.520503], [15.403469, -0.0, 14.51471], [4.029607, 0.0, 19.228602], [7.462299, -0.0, 23.898928], [8.095759, 1.527, 14.474676], [11.458414, 1.527, 19.228602], [14.9153, 1.527, 23.891002], [8.746451, 0.0, 19.206332], [12.1785, 0.0, 23.864298], [15.708403, 0.0, 28.556466], [16.153655, 1.527, 19.209924], [19.607306, 1.527, 23.864298], [8.08141, 1.527, 28.627237], [10.365119, 0.0, 16.325006], [13.801509, 0.0, 21.000416], [17.259275, -0.0, 25.706484], [17.647373, 1.527, 16.390134], [6.372703, 1.527, 21.000416], [9.796766, 1.527, 25.66144], [13.814745, 0.0, 17.396745], [17.264211, 0.0, 22.092484], [5.794761, -0.0, 26.793689], [6.413192, 1.527, 17.445179], [9.835404, 1.527, 22.092484], [13.426246, 1.527, 26.713398]]}}, "run_times": ["r²SCAN relaxation of a strained layer in the DFT code, 2 runs (20 atoms): 30 to 92 s each on 16 vCPUs (Intel Xeon).", "r²SCAN bands and permittivity of a strained layer in the DFT code, 2 runs (20 atoms): 48 to 55 s each on 16 vCPUs (AMD EPYC).", "r²SCAN, HSE06, dielectric-dependent hybrid and spin–orbit levels of a strained layer in the DFT code, 2 runs (20 atoms): 37 to 74 s each on 16 vCPUs (AMD EPYC, Intel Xeon).", "r²SCAN relaxation of the superlattice (120 atoms): 154 s on 16 vCPUs (Intel Xeon)."]}